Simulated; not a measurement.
{"series": "On surfaces of ZnF₂, Hhfac hands one hfac to a metal atom, and leaves with one of the surface's halogen atoms", "what_changes": "the face or the site", "about": "These values are gathered from the members' own records, and the series may have further members that aren't given here. A pair of members is compared in the methods that have both. The methods disagree on it if two put it in opposite orders, each by more than any stated margin, and it's otherwise too close to tell if one is within that margin. Signs are counted likewise. A percentage is null where the mean size is within the margin. Agreement between methods doesn't show that they're right.", "quantities": [{"quantity": "the adsorption energy, in eV", "methods_and_checks": ["A model of a step in thermal atomic layer etching. Materials and reagents are varied systematically, so this pair needn't be a known or workable etch. A star marks what is bound to the surface. Each gas is the one written molecule, though some would condense or form dimers, as those of Al and Ga do strongly. Plane-wave PAW DFT on slabs in the DFT code, with no zero-point terms. A learned potential proposed the structures, r²SCAN+rVV10 converged them, and any other method is a single point on those. This sort missed our check against the temperatures at which chlorosilanes begin to exchange Cl for F on fluoride powders, which tests only an order. Over 14 cases, the path's highest point over the free reagent in r²SCAN+rVV10 put 16 of 22 like pairs (73%) in the measured order, where the mark was 75% and chance gives 50%. No other reagent or sort of surface was tested. Si(CH₃)₄, which doesn't react, lay above SiCl₄ on 5 of the 5 fluorides that have both values, where the mark was 5 of 6. No single step's measured barrier was found. RPBE has no dispersion term, so can put a state that dispersion binds, as it does a large adsorbed molecule, far too high. The methods' agreement is therefore also counted without it. A search with twice the effort and another seed led DFT to a highest saddle or a product over 0.1 eV lower in 8 of 28 repeated cases (by up to 1.19 eV), and to another sort of outcome in 3. On bare oxides alone, it found a lower one in 4 of 7. "], "members": [{"member": "ZnF₂(110)", "note": "F* + Hhfac → hfac* + HF. hfac is hexafluoroacetylacetonate. Its own record lists a doubt.", "r²SCAN+rVV10": -1.46, "HSE06-D3(BJ)": -1.05, "rev-vdW-DF2": -1.0, "RPBE": 0.42, "ωB97M-V": -1.34}, {"member": "ZnF₂(110) with one added ZnF₂ unit", "note": "F* + Hhfac → hfac* + HF. hfac is hexafluoroacetylacetonate.", "r²SCAN+rVV10": -1.52, "HSE06-D3(BJ)": -1.25, "rev-vdW-DF2": -1.19, "RPBE": -0.07, "ωB97M-V": -1.42}], "agreement": {"margin": 0.03, "all methods but RPBE": {"on_each_member's_sign": {"agree": 2, "disagree": 0}, "on_each_pair's_order": {"agree": 1, "disagree": 0}}, "all methods": {"on_each_member's_sign": {"agree": 1, "disagree": 1}, "on_each_pair's_order": {"agree": 1, "disagree": 0}}, "HSE06-D3(BJ) against r²SCAN+rVV10": {"on_each_member's_sign": {"agree": 2, "disagree": 0}, "on_each_pair's_order": {"agree": 1, "disagree": 0}, "mean_difference": 0.34, "mean_absolute_difference_as_percent_of_the_mean_size": 22.8, "mean_absolute_difference_in_changes_between_members_as_percent_of_their_mean_size": 233.3}, "rev-vdW-DF2 against r²SCAN+rVV10": {"on_each_member's_sign": {"agree": 2, "disagree": 0}, "on_each_pair's_order": {"agree": 1, "disagree": 0}, "mean_difference": 0.395, "mean_absolute_difference_as_percent_of_the_mean_size": 26.5, "mean_absolute_difference_in_changes_between_members_as_percent_of_their_mean_size": 216.7}, "ωB97M-V against r²SCAN+rVV10": {"on_each_member's_sign": {"agree": 2, "disagree": 0}, "on_each_pair's_order": {"agree": 1, "disagree": 0}, "mean_difference": 0.11, "mean_absolute_difference_as_percent_of_the_mean_size": 7.4, "mean_absolute_difference_in_changes_between_members_as_percent_of_their_mean_size": 33.3}, "RPBE against r²SCAN+rVV10": {"on_each_member's_sign": {"agree": 1, "disagree": 1}, "on_each_pair's_order": {"agree": 1, "disagree": 0}, "mean_difference": 1.67, "mean_absolute_difference_as_percent_of_the_mean_size": 111.7, "mean_absolute_difference_in_changes_between_members_as_percent_of_their_mean_size": 716.7}}}, {"quantity": "the reaction energy, in eV", "methods_and_checks": ["A model of a step in thermal atomic layer etching. Materials and reagents are varied systematically, so this pair needn't be a known or workable etch. A star marks what is bound to the surface. Each gas is the one written molecule, though some would condense or form dimers, as those of Al and Ga do strongly. Plane-wave PAW DFT on slabs in the DFT code, with no zero-point terms. A learned potential proposed the structures, r²SCAN+rVV10 converged them, and any other method is a single point on those. This sort missed our check against the temperatures at which chlorosilanes begin to exchange Cl for F on fluoride powders, which tests only an order. Over 14 cases, the path's highest point over the free reagent in r²SCAN+rVV10 put 16 of 22 like pairs (73%) in the measured order, where the mark was 75% and chance gives 50%. No other reagent or sort of surface was tested. Si(CH₃)₄, which doesn't react, lay above SiCl₄ on 5 of the 5 fluorides that have both values, where the mark was 5 of 6. No single step's measured barrier was found. RPBE has no dispersion term, so can put a state that dispersion binds, as it does a large adsorbed molecule, far too high. The methods' agreement is therefore also counted without it. A search with twice the effort and another seed led DFT to a highest saddle or a product over 0.1 eV lower in 8 of 28 repeated cases (by up to 1.19 eV), and to another sort of outcome in 3. On bare oxides alone, it found a lower one in 4 of 7. "], "members": [{"member": "ZnF₂(110)", "note": "F* + Hhfac → hfac* + HF. hfac is hexafluoroacetylacetonate. The surface after is in the lowest form that was found with the ligand on that atom, and not the path's own. Its own record lists a doubt.", "r²SCAN+rVV10": -0.64, "rev-vdW-DF2": -0.26, "RPBE": 0.85, "HSE06-D3(BJ)": -0.39, "ωB97M-V": -0.58}, {"member": "ZnF₂(110) with one added ZnF₂ unit", "note": "F* + Hhfac → hfac* + HF. hfac is hexafluoroacetylacetonate.", "r²SCAN+rVV10": -0.97, "HSE06-D3(BJ)": -0.83, "rev-vdW-DF2": -0.73, "RPBE": 0.0, "ωB97M-V": -0.93}], "agreement": {"margin": 0.03, "all methods but RPBE": {"on_each_member's_sign": {"agree": 2, "disagree": 0}, "on_each_pair's_order": {"agree": 1, "disagree": 0}}, "all methods": {"on_each_member's_sign": {"agree": 0, "disagree": 1, "too_close_to_tell": 1}, "on_each_pair's_order": {"agree": 1, "disagree": 0}}, "rev-vdW-DF2 against r²SCAN+rVV10": {"on_each_member's_sign": {"agree": 2, "disagree": 0}, "on_each_pair's_order": {"agree": 1, "disagree": 0}, "mean_difference": 0.31, "mean_absolute_difference_as_percent_of_the_mean_size": 38.5, "mean_absolute_difference_in_changes_between_members_as_percent_of_their_mean_size": 42.4}, "HSE06-D3(BJ) against r²SCAN+rVV10": {"on_each_member's_sign": {"agree": 2, "disagree": 0}, "on_each_pair's_order": {"agree": 1, "disagree": 0}, "mean_difference": 0.195, "mean_absolute_difference_as_percent_of_the_mean_size": 24.2, "mean_absolute_difference_in_changes_between_members_as_percent_of_their_mean_size": 33.3}, "ωB97M-V against r²SCAN+rVV10": {"on_each_member's_sign": {"agree": 2, "disagree": 0}, "on_each_pair's_order": {"agree": 1, "disagree": 0}, "mean_difference": 0.05, "mean_absolute_difference_as_percent_of_the_mean_size": 6.2, "mean_absolute_difference_in_changes_between_members_as_percent_of_their_mean_size": 6.1}, "RPBE against r²SCAN+rVV10": {"on_each_member's_sign": {"agree": 0, "disagree": 1, "too_close_to_tell": 1}, "on_each_pair's_order": {"agree": 1, "disagree": 0}, "mean_difference": 1.23, "mean_absolute_difference_as_percent_of_the_mean_size": 152.8, "mean_absolute_difference_in_changes_between_members_as_percent_of_their_mean_size": 157.6}}}]}